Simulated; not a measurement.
{"formula": "BaAl(BO3)F2", "space_group": "P-62c", "property": "orbital make-up of the electronic states", "method": {"name": "r²SCAN, with Löwdin's projections of the states", "program": "our DFT code", "known_error": "In our tests on 61 crystals, our DFT code and VASP agreed within 0.05 eV on a centre and 1 point on a share nine times in ten, but another choice of orbitals often changes a share by 10 to 60% of itself, and typically moves a centre by 0.1 eV, or by 0.3 for an early metal's d and 0.7 for a metal's p."}, "notes": ["Our DFT code projects the states on free atoms' orbitals, made orthogonal by Löwdin's method, and our own script averages over energy, so counts and shares are approximate.", "A shell's centre is the mean energy of the middle 80% of its filled states, over all its element's atoms, and its marks are the means around their 10% and 90% points. Its count includes its share of the bonds, so a formally empty shell has one too.", "What a shell has below the lowest energy that is counted, as in the 2s bands of N, O and F, is left out, so its count can be short.", "Energies are from the valence-band top, and states are counted down to −12 eV, or −17 for Ba 5p. A shell may have gaps between its marks, so its centre is a mean and needn't be a level. Weight in a distant band can pull a mark far out, and the centre too.", "The shares of the highest filled and the lowest empty state are means over any states that are degenerate with them. Those within 0.3 eV can differ, since a flatter band nearby can outweigh that state.", "The empty d shell of Ba is projected on for the shares, and not for the counts.", "The d shell of Ba is wide enough to take in part of the neighbours' states, so its weight in the filled states can be too high.", "These states are calculated without spin–orbit coupling, which would split Ba 5p.", "The remaining notes are on the crystal's structure and ground state.", "The gap in r²SCAN is typically 20 to 30% too narrow, by our tests."], "caution": "Some of these results are doubtful; see the notes after them.", "structure": {"cell": {"a": 4.887, "c": 9.372}, "sites": [["Ba", "2a", 0, 0, 0], ["Al", "2c", "1/3", "2/3", 0.25], ["B", "2d", "2/3", "1/3", 0.25], ["O", "6h", 0.3828, 0.0556, 0.25], ["F", "4f", "1/3", "2/3", 0.0538]], "relaxed_in": "r²SCAN", "starting_structure": "a calculated one from the Materials Project"}, "values": {"filled_shells": {"Ba 5p": {"electrons_per_atom": 5.9, "centre_eV": -9.63, "lower_mark_eV": -9.7, "upper_mark_eV": -8.6}, "Al 3p": {"electrons_per_atom": 0.6, "centre_eV": -3.99, "lower_mark_eV": -7.0, "upper_mark_eV": -1.3}, "B 2p": {"electrons_per_atom": 1.1, "centre_eV": -3.75, "lower_mark_eV": -5.3, "upper_mark_eV": -1.8}, "O 2p": {"electrons_per_atom": 5.1, "centre_eV": -2.09, "lower_mark_eV": -5.5, "upper_mark_eV": -0.2}, "F 2p": {"electrons_per_atom": 5.7, "centre_eV": -2.72, "lower_mark_eV": -4.2, "upper_mark_eV": -1.4}}, "shares_within_0.3_eV_of_the_valence_band_top_percent": {"O 2p": 87, "F 2p": 9, "Ba 5d": 1, "Al 3p": 1, "the rest": 3}, "shares_within_0.3_eV_of_the_conduction_band_bottom_percent": {"Ba 5d": 2, "O 2p": 2, "Al 3p": 1, "F 2p": 1, "the rest": 95}, "shares_of_the_highest_filled_state_percent": {"O 2p": 92, "F 2p": 4, "Al 3p": 1, "Ba 5d": 1, "the rest": 2}, "shares_of_the_lowest_empty_state_percent": {"Ba 5d": 1, "O 2p": 1, "the rest": 98}}, "ground_state": {"method": "r²SCAN", "program": "our DFT code", "energy_above_hull_meV_per_atom": 0, "magnetic_order": "none"}, "notes_on_the_results": {"notes": ["The highest energy at which Ba 5p holds most of the states is −9.47 eV, and the next band begins 3.00 eV above that.", "The rest of the states lies in shells that aren't named, such as most elements' outer s, or in no orbital, as between the atoms. At the conduction-band bottom it is so large that the named shells are a poor description. Most metals' empty p shells aren't projected on, so their neighbours' counts and shares take in part of that weight."]}, "run_times": {"this_property": ["Our DFT code, r²SCAN single point with density of states, 2 runs (16 atoms, 108 k-points, 1,014-point k-mesh for the density of states): 11 to 15 s each on 16 vCPUs (AMD EPYC).", "Of these, the runs added for the analysis of the shells (methods run: r²SCAN) used 2.9 vCPU-minutes.", "Of these, the runs added for the analysis of the band edges (methods run: r²SCAN) used 4.0 vCPU-minutes.", "A calculation may also rest on runs that weren't added for it."]}}